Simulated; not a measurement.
{"formula": "SnO2", "space_group": "P4_2/mnm", "property": "point defect", "of": {"defect": "Sb on Sn's site"}, "method": {"name": "r²SCAN supercell at one k-point, searched from several starting structures in PBEsol, relaxed in VASP, given its energies by single points in our DFT code, corrected for its size, and set against HSE06's band edges", "program": "VASP 6.6.1 for the supercells' structures, with our DFT code for their energies, our DFT code for the band edges and the permittivity, and pydefect 0.10.1 for the correction", "known_error": "Twenty donors' levels were 0.15 eV from measured ones on average, but the seven deeper than 0.1 eV were 0.4 off and the worst 1.4; formation energies were 0.5 eV off for Schottky and Frenkel pairs, nearly all in halides, and a like calculation of neutral oxygen vacancies was 0.8 eV off. All those tests but the oxygen vacancies' had VASP's energies for the supercells, and not our DFT code's. The cells weren't relaxed again in our DFT code, which would usually change the energies only slightly."}, "notes": ["Charges from +1 to −1 were calculated, in a supercell of 72 atoms whose images lie 9.5 Å apart. There, at one mean-value k-point, away from Γ, VASP relaxed eight defect structures with PBEsol, and then, with r²SCAN, the best at each charge that the defect held. A relaxation stops, often at its first step in the second functional, once it is predicted to gain under 4 meV more in the first or 8 meV in the second, and that gain is counted. One that runs out of steps may have up to 50 meV left. The size correction (after Kumagai and Oba) uses a static permittivity of 9.6 to 11.9 by axis.", "The remaining notes are on the crystal's structure and ground state.", "The gap of an oxide of Zn, Cd, In or tetravalent Sn in r²SCAN is often half the real one."], "caution": "Some of these results are doubtful; see the notes after them.", "values": {"host_band_gap_eV": 2.84, "stable_charges": [1, 0], "further_charges_may_be_stable": true, "transition_levels": [{"charges": "+1/0", "above_valence_band_eV": 2.82, "below_conduction_band_eV": 0.03, "kind": "shallow donor"}], "formation_energy_with_fermi_level_at_valence_band_top_eV": {"+1": -2.79, "0": 0.03}, "formation_energy_with_fermi_level_in_mid_gap_eV": -1.37, "growth_for_these_energies": {"favours_the_defect": "most", "chemical_potentials_from_elements_at_0_K_eV": {"Sb": -0.57, "Sn": -1.68}, "in_equilibrium_with": ["solid SbO₂ from the Materials Project"]}}, "measured": ["Measured on SnO2 (rutile, P42/mnm): defect level below the conduction band 0.0275 eV (for Sb, donor, donor density 9.4e16 cm-3).", "Measured on SnO2 (P42/mnm): defect level below the conduction band 35 meV (for Sb, donor).", "Measured on SnO2 (P42/mnm): defect level below the conduction band 35 meV, or 0.035 eV (for Sb, donor)."], "structure": {"cell": {"a": 4.76, "c": 3.201}, "sites": [["Sn", "2a", 0, 0, 0], ["O", "4f", 0.3059, 0.3059, 0]], "relaxed_in": "r²SCAN", "starting_structure": "a calculated one from the Materials Project"}, "ground_state": {"method": "r²SCAN", "program": "our DFT code", "energy_above_hull_meV_per_atom": 0, "magnetic_order": "none"}, "notes_on_the_results": {"notes": ["Aligned by the mean electrostatic potential, HSE06's valence-band top lies 0.90 eV below r²SCAN's, and its conduction-band bottom 0.15 eV above r²SCAN's, whose gap is 1.80 eV with the supercell's settings. These values leave out spin–orbit coupling, which hardly changes the ground state's gap. Unless it is said below, a deep level stays put while those edges move, so its depth changes by that edge's shift.", "The formation energies and levels are from single points in our DFT code with r²SCAN, at the same k-point, on the structures that VASP relaxed: the perfect cell's and the defect's at a charge of +1. The elements' energies are our DFT code's too, as the chemical potentials are. The structures, the spins, the orbitals that decide which states count and the band masses are VASP's. So are r²SCAN's own gap and band edges above.", "The level (+1/0) is shallow: no deeper state of its electron was found by a search that began in PBEsol, and a hydrogen-like model with a calculated band mass of 0.22 free-electron masses binds it by roughly 0.025 eV.", "At a charge of +1, it has 6 O at 2.00 Å, where Sn had 6 O at 2.06 Å.", "At a charge of −1 the extra electrons spread widely from each of the search's usual starting structures that settled in PBEsol, whose conduction band lies too low. So four distorted starting structures were relaxed again at a k-point where that band lies 1.65 eV higher. None gave a settled structure with those electrons localised in the gap. A DX centre isn't ruled out.", "O₂ is taken as no richer than at 1000 K and 1 bar, and all else is at 0 K. With the Fermi level less than 2.79 eV above the valence-band top its energy is below zero, so it would form until it had pushed the Fermi level back.", "Only the nearest neighbours are listed, so longer bonds may be left out. HSE06 often makes so wide a gap too narrow, by a few tenths of an eV or, in the widest, by over 2 eV, so levels may lie further from one edge or both than is given, and one just inside the true gap may be missed. The edges' error also passes into the formation energies of charged states, and of those with a shallow or localised carrier.", "The remaining notes are on the crystal's structure and ground state.", "The crystal's relaxation began in space group Pnnm with 6 atoms in the primitive cell, and ended within 0.03 Å of the higher symmetry of space group P4_2/mnm."]}, "run_times": {"this_property": ["Our DFT code, r²SCAN single point, 3 runs: from 5 s (6 atoms, 175 k-points) to 50 s (72 atoms, 1 k-point, charged cell) on 4 vCPUs, summing to 69 s.", "Our DFT code, HSE06 single point (6 atoms, 175 k-points): 10 s on 16 vCPUs (AMD EPYC).", "Our DFT code, r²SCAN single point with band energies (6 atoms, 250 k-points, bands at 4 k-points): 5 s on 4 vCPUs (AMD EPYC).", "Our DFT code, r²SCAN DFPT Γ-point phonons, permittivity and Born charges with their ground state (6 atoms, 192 k-points, further k-points of its own for the field's response): 42 s on 4 vCPUs (AMD EPYC).", "pydefect, finite-size charge corrections, 7 runs: 2 s each on 4 vCPUs, summing to 14 s.", "Its runs, timed or not, include those on the perfect crystal, and any on an element, but not those behind its hull of competing phases."]}}